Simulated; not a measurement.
{"formula": "Na4ZnPd3O8", "space_group": "C2/m", "property": "effective masses", "method": {"name": "r²SCAN without spin–orbit coupling or phonons, as the bare bands' conductivity masses, averaged over each edge's carriers at 300 K", "program": "The DFT code and BoltzTraP2 26.3.1"}, "notes": ["A carrier's mass is the harmonic mean over directions.", "The distance to the next band is the least at one k-point, among the states within 0.1 eV of the edge.", "The calculated cell is nearly 2 copies of a smaller one. That folds the bands, so the next band can be the same one, brought from another wavevector.", "The remaining notes are on the crystal's structure and ground state.", "The gap of an oxide of Zn, Cd, In or tetravalent Sn in r²SCAN is often half the real one."], "caution": "Some of these results are doubtful; see the notes after them.", "values": {"electron_mass_mₑ": 0.71, "electron_masses_by_direction_mₑ": {"at 19° from [101]": 0.46, "at 19° from [10−1]": 0.87, "along b": 1.1}, "electron_density_of_states_mass_mₑ": 0.74, "effective_density_of_conduction_states_at_300_K_per_cm3": 1.6e+19, "distance_to_the_next_conduction_band_eV": 0.53, "hole_mass_mₑ": 3.0, "hole_masses_by_direction_mₑ": {"at 27° from the normal to the ab plane": 1.4, "along b": 4.1, "at 8° from [10−1]": 48}, "hole_density_of_states_mass_mₑ": 5.0, "effective_density_of_valence_states_at_300_K_per_cm3": 2.8e+20, "distance_to_the_next_valence_band_eV": 0.54}, "structure": {"cell": {"a": 11.499, "b": 6.04, "c": 6.139, "beta": 121.18}, "sites": [["Na", "2a", 0, 0, 0], ["Na", "2b", 0, 0.5, 0], ["Na", "4f", 0.25, 0.25, 0.5], ["Zn", "2c", 0, 0, 0.5], ["Pd", "2d", 0, 0.5, 0.5], ["Pd", "4e", 0.25, 0.25, 0], ["O", "4i", 0.2224, 0, 0.1871], ["O", "4i", 0.2535, 0, 0.7826], ["O", "8j", 0.0433, 0.2546, 0.7537]], "relaxed_in": "r²SCAN", "starting_structure": "a calculated one from the Alexandria database"}, "ground_state": {"method": "r²SCAN", "program": "dft", "energy_above_hull_meV_per_atom": 46, "magnetic_order": "none"}, "notes_on_the_results": {"notes": ["The gap of these bands, 0.52 eV, is well under HSE06's with spin–orbit coupling, 1.61, so their edges may be other states than the real ones, or have other shapes."], "on_the_method": {"known_error": "We have no test on bands as narrow as its holes', whose masses depend strongly on the functional, and whose real carriers often hop as small polarons."}}, "run_times": {"this_property": ["r²SCAN single point with band energies, 5 runs (16 atoms, 5×5×5 k-mesh): from 14 s to 28 s (both of those: bands at 320 k-points) on 16 vCPUs (Intel Xeon), summing to 94 s.", "BoltzTraP2, band interpolation and Boltzmann transport (16 atoms, 3 bands, 598 irreducible k-points): 8 s on 4 vCPUs (AMD EPYC).", "Together these used 26 vCPU-minutes."]}}